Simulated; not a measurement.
{"formula": "Nb2Mn3Ga", "space_group": "C2", "property": "altermagnetism and spin splitting", "method": {"name": "r²SCAN", "program": "dft", "known_error": "Its classing of a given order agreed with a second analysis for all 137 antiferromagnets in our tests, so it is as sure as the calculated order and structure."}, "notes": ["The remaining notes are on the crystal's structure and ground state.", "A non-collinear magnetic order, of which none was calculated, may be lower.", "r²SCAN can give a metal moments that are too large, or that the real one lacks, and can choose the wrong order.", "r²SCAN's large moments on Mn made several metals' volumes over 5% too large in our tests."], "values": {"is_altermagnet": false, "largest_spin_moment_within_a_sphere_μB": 3.11}, "structure": {"cell": {"a": 8.713, "b": 4.934, "c": 5.104, "beta": 125.3}, "sites": [["Nb", "4c", 0.1274, 0, 0.3753], ["Mn", "2a", 0, 0.4903, 0], ["Mn", "4c", 0.2487, 0.2174, 0.9894], ["Ga", "2b", 0, 0.4899, 0.5]], "relaxed_in": "r²SCAN", "starting_structure": "a calculated one from the Alexandria database"}, "ground_state": {"method": "r²SCAN", "program": "dft", "energy_above_hull_meV_per_atom": 15, "magnetic_order": "antiferromagnetic"}, "notes_on_the_results": {"notes": ["In the calculated order, spins are opposed in all of the Mn1–Mn2 pairs at 2.43 Å and in all of the Mn2–Mn2 pairs at 2.47 Å. An element's sites are numbered as they come in the structure. The real crystal's pattern can be another.", "It isn't an altermagnet, since a translation takes one spin's atoms to the other's, which makes the two spins' bands the same at every k-point. None of the orders that were searched is one.", "The remaining notes are on the crystal's structure and ground state.", "The crystal's relaxation began in space group R-3m with 6 atoms in the primitive cell, and didn't keep that symmetry."]}}